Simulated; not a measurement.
{"formula": "Zr2VNi", "space_group": "P4/mmm", "property": "Bader charges", "method": {"name": "r²SCAN, with Bader's analysis of the density", "program": "our DFT code", "known_error": "In our tests on over 100 crystals, our DFT code's and VASP's mean charges of an element differed by 0.01 e in the median, and by about 0.3 e at most, in perchlorates, where our DFT code's match a calculation with all the electrons."}, "notes": ["A Bader charge is not an oxidation state: in a salt it's usually smaller, and in an alloy it also counts how the atoms share the space.", "Our own script averages the atoms' charges, and gives any maximum of the density on a bond between two like atoms of a non-metal or metalloid to those atoms.", "Electrons between the atoms, as in an electride, count as an atom's unless the density has a maximum there.", "The remaining notes are on the crystal's structure and ground state.", "r²SCAN can give a metal moments that are too large, or that the real one lacks, and can choose the wrong order."], "values": {"mean_charges_e": {"Zr": 1.02, "V": -0.55, "Ni": -1.48}, "mean_basin_volumes_Å3": {"Zr": 16.3, "V": 18.6, "Ni": 19.4}}, "structure": {"cell": {"a": 3.3, "c": 6.478}, "sites": [["Zr", "2g", 0, 0, 0.2619], ["V", "1c", 0.5, 0.5, 0], ["Ni", "1d", 0.5, 0.5, 0.5]], "relaxed_in": "r²SCAN", "starting_structure": "a calculated one from the Alexandria database"}, "ground_state": {"method": "r²SCAN", "program": "our DFT code", "energy_above_hull_meV_per_atom": 65, "magnetic_order": "antiferromagnetic"}, "run_times": {"this_property": ["Our DFT code, r²SCAN single point with Bader charges (8 atoms, 1,568 k-points, spin-polarised): 39 s on 16 vCPUs (Intel Xeon)."]}}